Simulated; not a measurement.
{"formula": "BaCu2SnSeS3", "space_group": "P1", "property": "Seebeck coefficient against doping and temperature", "of": {"carriers": "holes"}, "method": {"name": "Boltzmann equation at a constant relaxation time, on HSE06's bands with spin–orbit coupling, as our own script fitted them to its levels and r²SCAN's", "program": "The DFT code and BoltzTraP2 26.3.1", "known_error": "In our only tests with gaps over 1 eV in r²SCAN, on three oxides and TiCoSb, whose gaps reach 2.2 eV, it fell short of all 14 measured coefficients, typically by a third."}, "notes": ["BoltzTraP2 interpolated the bands from 325 k-points that symmetry leaves distinct, and misses further points near the edges by about 1 meV.", "Each mass is that of one parabolic band with as many holes and the same conductivity or Seebeck coefficient.", "The values without an axis are for grains of all orientations side by side. In so low a symmetry the axes are the conductivity's principal ones, which are found anew at each doping and temperature.", "While one sign of carrier conducts, the coefficient depends on how the relaxation time changes with energy, and not on its length. The second set of values has scattering in proportion to the density of states, which in doped crystals missed measurements by more, nearly always falling short, and sometimes had the wrong sign.", "Doping only moves the Fermi level in the static crystal's bands, which is crude at 10²¹ per cm³. Phonon drag and polarons are left out, and whether the crystal can be so doped or so heated isn't calculated.", "The remaining notes are on the crystal's structure and ground state.", "r²SCAN+rVV10 puts Cu's and Ag's filled d levels too high, so such a compound's gap is typically 0.6 to 1.1 eV too narrow, and can close."], "caution": "Some of these results are doubtful; see the notes after them.", "structure": {"cell": {"a": 6.273, "b": 6.442, "c": 6.338, "alpha": 60.68, "beta": 60.45, "gamma": 79.04}, "sites": [["Ba", "1a", 0, 0, 0], ["Cu", "1a", 0.1981, 0.6132, 0.6552], ["Cu", "1a", 0.7738, 0.3732, 0.4918], ["Sn", "1a", 0.4936, 0.4932, 0.0094], ["Se", "1a", 0.4927, 0.8483, 0.5853], ["S", "1a", 0.1379, 0.4909, 0.4174], ["S", "1a", 0.5048, 0.1598, 0.9288], ["S", "1a", 0.8502, 0.4955, 0.0648]], "relaxed_in": "r²SCAN+rVV10", "starting_structure": "a calculated one from the Open Quantum Materials Database"}, "values": {"net_doping_per_cm3": [1e+18, 1e+19, 1e+20, 1e+21], "seebeck_coefficient_microvolt_per_K": {"300 K": [510, 316, 151, 76], "600 K": [654, 457, 271, 129], "900 K": [731, 533, 339, 166]}, "seebeck_coefficient_with_scattering_by_density_of_states_microvolt_per_K": {"300 K": [432, 237, 64, 15], "600 K": [544, 347, 159, 43], "900 K": [622, 424, 231, 81]}, "seebeck_coefficient_by_axis_microvolt_per_K": {"best conducting": {"300 K": [504, 309, 143, 67], "600 K": [642, 445, 258, 123], "900 K": [722, 524, 331, 163]}, "second": {"300 K": [539, 346, 190, 96], "600 K": [699, 502, 312, 143], "900 K": [756, 558, 362, 172]}, "third": {"300 K": [514, 319, 148, 77], "600 K": [644, 448, 261, 123], "900 K": [721, 523, 330, 159]}}, "conductivity_over_relaxation_time_1e18_per_ohm_m_s": {"300 K": [0.037, 0.36, 3.1, 18], "600 K": [0.024, 0.24, 2.2, 17], "900 K": [0.018, 0.18, 1.8, 15]}, "conductivity_over_relaxation_time_by_axis_1e18_per_ohm_m_s": {"best conducting": {"300 K": [0.087, 0.85, 7.0, 35], "600 K": [0.052, 0.51, 4.7, 32], "900 K": [0.037, 0.37, 3.6, 29]}, "second": {"300 K": [0.017, 0.17, 1.6, 16], "600 K": [0.015, 0.15, 1.5, 14], "900 K": [0.014, 0.14, 1.4, 13]}, "third": {"300 K": [0.0075, 0.073, 0.62, 3.2], "600 K": [0.0047, 0.047, 0.43, 3.0], "900 K": [0.0034, 0.034, 0.33, 2.6]}}, "fermi_level_below_the_valence_band_top_eV": {"300 K": [-0.09, -0.03, 0.05, 0.17], "600 K": [-0.26, -0.14, -0.01, 0.15], "900 K": [-0.46, -0.28, -0.1, 0.11]}, "conductivity_mass_in_electron_masses": {"300 K": [0.76, 0.78, 0.92, 1.6], "600 K": [1.2, 1.2, 1.3, 1.7], "900 K": [1.6, 1.6, 1.6, 1.9]}, "seebeck_mass_in_electron_masses": {"300 K": [1.1, 1.2, 1.3, 2.6], "600 K": [1.7, 1.8, 1.9, 2.5], "900 K": [2.1, 2.1, 2.1, 2.4]}, "highest_power_factor_over_relaxation_time_1e10_W_per_m_K2_s": {"300 K": 10, "600 K": 27, "900 K": 40}, "doping_at_that_power_factor_per_cm3": {"300 K": 1e+21, "600 K": 1e+21, "900 K": 1e+21}, "seebeck_coefficient_at_that_power_factor_microvolt_per_K": {"300 K": 76, "600 K": 131, "900 K": 166}, "with_a_coefficient_of_at_least_100_microvolt_per_K": {"highest_power_factor_over_relaxation_time_1e10_W_per_m_K2_s": {"300 K": 8.8}, "doping_at_that_power_factor_per_cm3": {"300 K": 4e+20}, "seebeck_coefficient_at_that_power_factor_microvolt_per_K": {"300 K": 100}}, "gap_of_these_bands_eV": 1.97}, "ground_state": {"method": "r²SCAN+rVV10", "program": "dft", "energy_above_hull_meV_per_atom": 34, "magnetic_order": "none"}, "notes_on_the_results": {"notes": ["The bands are r²SCAN's, corrected by a fit to HSE06's own levels at 45 k-points. Near the edges the fit misses a point that is left out of it by about 5 meV, on average.", "The bands have a gap of 1.97 eV, against a gap of 1.15 eV in r²SCAN with spin–orbit coupling.", "Within 0.3 eV of their top, the valence bands have maxima at Γ (one valley) and at Γ (one valley, 0.16 eV lower).", "The highest power factor is sought among the dopings of 10¹⁷ to 10²¹ per cm³ that give the coefficient the carriers' own sign, and leave the Fermi level within 0.5 eV of the gap. At 300 and 900 K it is still rising at one of those limits. At 300 K its coefficient is under 100 μV/K in size, so the carriers' own conduction of heat would leave a poor thermoelectric.", "The remaining notes are on the crystal's structure and ground state.", "The crystal's relaxation moved far from the starting structure."]}, "run_times": {"this_property": ["r²SCAN single point (8 atoms, 4×4×4 k-mesh): 23 s on 4 vCPUs (AMD EPYC).", "r²SCAN single point (8 atoms, 6×6×6 k-mesh): 16 s on 16 vCPUs (AMD EPYC).", "r²SCAN single point with band energies (8 atoms, 4×4×4 k-mesh, bands at 228 k-points): 14 s on 16 vCPUs (AMD EPYC).", "r²SCAN single point with band energies (8 atoms, 4×4×4 k-mesh, bands at 7 k-points): 22 s on 4 vCPUs (AMD EPYC).", "r²SCAN+SOC single point with band energies, 6 runs (8 atoms, 4×4×4 k-mesh): from 14 s (bands at 19 k-points) to 79 s (bands at 82 k-points) on 16 vCPUs, summing to 3.5 min.", "Gaussian-process model of a hybrid's correction to the bands, 3 runs: 2 to 3 s each on 4 vCPUs (Intel Xeon), summing to 7 s.", "HSE06+SOC single point with band energies, 2 runs (8 atoms, 3×3×3 k-mesh, light settings): 70 s (bands at 13 k-points) and 3.1 min (bands at 18 k-points) on 16 vCPUs.", "BoltzTraP2, band interpolation and Boltzmann transport (8 atoms, 12 bands, 325 irreducible k-points): 9 s on 4 vCPUs (Intel Xeon).", "BoltzTraP2, band interpolation and search for valleys (8 atoms, 12 bands, 325 irreducible k-points): 4 s on 4 vCPUs (Intel Xeon).", "Together these used 2.3 vCPU-hours."]}}